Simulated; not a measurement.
{"formula": "CaIr2Si2", "space_group": "I4/mmm", "property": "relaxed structure and formation energy", "method": {"name": "r²SCAN", "program": "our DFT code", "known_error": "On alloys and other crystals with few anions or none in our tests, it missed measured formation enthalpies by 0.05 eV per atom and volumes by 1.5% on average. Its competing phases and elements may have used one too. Put on one zero, their energies agreed within 0.13 meV per atom in nine of ten, but about one magnetic run in fifty ended in another state."}, "notes": ["A learned potential took the relaxation's first steps, and DFT finished it. No distortion of lower symmetry was looked for, except any that an order of spins or orbitals brings, so the crystal may be unstable against one.", "The values with spin–orbit coupling rest on a further run, with no atom moved. All the others leave it out. In our tests on six compounds, our DFT code and VASP differed by 0.01 eV per atom on average in the coupling's effect on the formation energy.", "The hull is built from a list of measured and predicted phases of these elements, in the same method. Most of those were relaxed by a learned potential and then loosely by DFT, which in a few left the potential's cell as it was.", "In our tests the cohesive energies of 22 transition metals missed by 0.4 eV per atom on average, and a compound carries its elements' errors in proportion.", "The states at the Fermi level are averaged over about 0.1 eV.", "The formation energy is relative to fcc Ca, fcc Ir and diamond Si."], "values": {"formation_energy_eV_per_atom": -1.022, "energy_above_hull_meV_per_atom": 0, "cohesive_energy_eV_per_atom": 6.16, "band_gap_eV": 0.0, "states_at_fermi_level_per_eV_per_atom": 0.25, "unenhanced_sommerfeld_coefficient_mJ_per_K2_per_mol_of_atoms": 0.6, "density_g_per_cm3": 9.58, "volume_Å3_per_atom": 16.67, "magnetic_order": "none", "formation_energy_with_spin_orbit_eV_per_atom": -1.001, "band_gap_with_spin_orbit_eV": 0.0, "states_at_fermi_level_with_spin_orbit_per_eV_per_atom": 0.26, "dimensions_of_bonding": 3, "is_polar": false, "nearest_neighbours_Å": {"Ir–Si": 2.39, "Ca–Si": 3.15}, "neighbours": {"Ca": "8 Si at 3.15 Å and 8 Ir at 3.22 Å [2 more Si at 3.73 Å]", "Ir": "4 Si at 2.39 Å, 4 Ir at 2.89 Å and 4 Ca at 3.22 Å", "Si": "4 Ir at 2.39 Å, 1 Si at 2.52 Å and 4 Ca at 3.15 Å [1 more Ca at 3.73 Å]"}, "lowest_mixture_of_other_formulas": [{"formula": "Ca3Ir4Si4", "space_group": "I-43m", "share_of_atoms": 0.673, "formation_energy_eV_per_atom": -0.969, "structure_is_from": "the Materials Project"}, {"formula": "Ir4Si5", "space_group": "P2_1/m", "share_of_atoms": 0.208, "formation_energy_eV_per_atom": -0.716, "structure_is_from": "the Materials Project"}, {"formula": "Ca5Ir19Si12", "space_group": "P-62m", "share_of_atoms": 0.119, "formation_energy_eV_per_atom": -0.89, "structure_is_by_analogy": true}], "energy_above_that_mixture_meV_per_atom": -115}, "structure": {"cell": {"a": 4.087, "c": 9.98}, "sites": [["Ca", "2a", 0, 0, 0], ["Ir", "4d", 0, 0.5, 0.25], ["Si", "4e", 0, 0, 0.3738]], "relaxed_in": "r²SCAN", "before_relaxation": {"source": "a calculated one from the Open Quantum Materials Database", "space_group": "I4/mmm", "cell": {"a": 4.113, "c": 10.023}, "sites": [["Ca", "2a", 0, 0, 0], ["Ir", "4d", 0, 0.5, 0.25], ["Si", "4e", 0, 0, 0.3747]]}}, "notes_on_the_results": {"notes": ["Learned potentials relaxed some other structures of this formula and put them higher, and DFT didn't calculate them. The nearest is in space group P2_1/c, and is estimated to lie about 105 meV per atom higher.", "The relaxed crystal is itself among the listed phases, one built by analogy with a form of CaRh₂Si₂.", "No lower state came from starting with parallel spins."]}, "run_times": {"relaxation_and_ground_state": ["The learned potential PET-MAD, first guess at the structure, which DFT may not use (5 atoms): 13 s on 4 vCPUs (AMD EPYC).", "Our DFT code, r²SCAN single point, 5 runs (5 atoms): from 6 s (400 k-points, light settings) to 9 s (1,125 k-points) on 4 vCPUs (AMD EPYC), summing to 37 s.", "Our DFT code, r²SCAN relaxation, 2 runs (5 atoms, 5 steps): 13 s (512 k-points) and 14 s (1,125 k-points) on 4 vCPUs (AMD EPYC).", "Our DFT code, r²SCAN single point with band energies (5 atoms, 512 k-points, bands at 284 k-points): 14 s on 4 vCPUs (AMD EPYC).", "Our DFT code, r²SCAN single point with density of states (5 atoms, 243 k-points, 1,944-point k-mesh for the density of states): 11 s on 4 vCPUs (AMD EPYC).", "Our DFT code, r²SCAN+SOC single point with density of states (5 atoms, 243 k-points, 1,944-point k-mesh for the density of states): 12 s on 16 vCPUs (AMD EPYC).", "Together these used 10 vCPU-minutes."]}}